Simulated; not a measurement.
{"formula": "Tb2Ni2Sn", "space_group": "Immm", "property": "Bader charges", "method": {"name": "r²SCAN, with Bader's analysis of the density", "program": "our DFT code", "known_error": "In our tests on ten compounds of lanthanides with 4f in the core, our DFT code's charge on the lanthanide was 0.03 to 0.08 e higher than VASP's, and no other element's differed by more."}, "notes": ["A Bader charge is not an oxidation state: in a salt it's usually smaller, and in an alloy it also counts how the atoms share the space.", "Our own script averages the atoms' charges, and gives any maximum of the density on a bond between two like atoms of a non-metal or metalloid to those atoms.", "Electrons between the atoms, as in an electride, count as an atom's unless the density has a maximum there.", "The values leave out spin–orbit coupling.", "The remaining notes are on the crystal's structure and ground state.", "Tb is calculated as trivalent, with its 4f electrons held in the core, so their moment and levels are left out. Its PAW file is pslibrary's, regenerated with an added f projector that was set by agreement with VASP.", "The ground state's values with spin–orbit coupling are our DFT code's without it, plus the changes that VASP finds in r²SCAN, since our DFT code can't add it with our PAW files that hold 4f electrons in the core."], "values": {"mean_charges_e": {"Tb": 1.42, "Ni": -0.96, "Sn": -0.92}, "mean_basin_volumes_Å3": {"Tb": 17.8, "Ni": 18.4, "Sn": 26.8}}, "structure": {"cell": {"a": 4.27, "b": 5.601, "c": 8.283}, "sites": [["Tb", "4i", 0, 0, 0.2975], ["Ni", "4g", 0, 0.2882, 0], ["Sn", "2b", 0, 0.5, 0.5]], "relaxed_in": "r²SCAN", "starting_structure": "a calculated one from the Materials Project"}, "ground_state": {"method": "r²SCAN", "program": "our DFT code", "energy_above_hull_meV_per_atom": 12, "magnetic_order_without_4f_moments": "none"}, "run_times": {"this_property": ["Our DFT code, r²SCAN single point with Bader charges (5 atoms, 864 k-points): 34 s on 4 vCPUs (AMD EPYC)."]}}